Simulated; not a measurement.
{"formula": "NaWO3", "space_group": "Pm-3m", "property": "relaxed structure and formation energy", "method": {"name": "r²SCAN", "program": "dft", "known_error": "On oxides and halides in our tests, it missed measured formation enthalpies by 0.07 eV per atom and volumes by 1% on average. Its competing phases and elements may have used any of our builds. Put on one zero, their energies agreed within 0.13 meV per atom in nine of ten, but about one magnetic run in fifty ended in another state."}, "notes": ["A learned potential took the relaxation's first steps, and DFT finished it. No distortion of lower symmetry was looked for, except any that an order of spins or orbitals brings, so the crystal may be unstable against one.", "The values with spin–orbit coupling rest on a further run, with no atom moved. All the others leave it out.", "The hull is built from a list of measured and predicted phases of these elements, in the same method. Most of those were relaxed by a learned potential and then loosely by DFT, which in a few left the potential's cell as it was.", "In our tests the cohesive energies of 22 transition metals missed by 0.4 eV per atom on average, and a compound carries its elements' errors in proportion.", "The states at the Fermi level are averaged over about 0.1 eV.", "The formation energy is relative to bcc Na, bcc W and O₂ molecules."], "caution": "Some of these results are doubtful; see the notes after them.", "structure": {"cell": {"a": 3.876}, "sites": [["Na", "1a", 0, 0, 0], ["W", "1b", 0.5, 0.5, 0.5], ["O", "3c", 0, 0.5, 0.5]], "relaxed_in": "r²SCAN", "before_relaxation": {"source": "a calculated one from the Materials Project", "space_group": "Pm-3m", "cell": {"a": 3.97}, "sites": [["Na", "1a", 0, 0, 0], ["W", "1b", 0.5, 0.5, 0.5], ["O", "3c", 0, 0.5, 0.5]]}}, "values": {"formation_energy_eV_per_atom": -2.289, "energy_above_hull_meV_per_atom": 4, "cohesive_energy_eV_per_atom": 5.8, "band_gap_eV": 0.0, "states_at_fermi_level_per_eV_per_atom": 0.19, "unenhanced_sommerfeld_coefficient_mJ_per_K2_per_mol_of_atoms": 0.45, "density_g_per_cm3": 7.27, "volume_Å3_per_atom": 11.65, "magnetic_order": "none", "list_of_orders": [{"order": "parallel spins", "energy_meV_per_magnetic_atom": -9.0}, {"order": "no moments", "energy_meV_per_magnetic_atom": 0}], "formation_energy_with_spin_orbit_eV_per_atom": -2.283, "band_gap_with_spin_orbit_eV": 0.0, "states_at_fermi_level_with_spin_orbit_per_eV_per_atom": 0.19, "dimensions_of_bonding": 3, "is_polar": false, "nearest_neighbours_Å": {"W–O": 1.94, "Na–O": 2.74}, "neighbours": {"Na": "12 O at 2.74 Å [NaO₁₂ cuboctahedron]", "W": "6 O at 1.94 Å [WO₆ octahedron]", "O": "2 W at 1.94 Å (180° apart) and 4 Na at 2.74 Å"}, "shortest_distances_of_other_pairs_Å": {"Na–W": 3.36, "Na–Na": 3.88, "W–W": 3.88}, "lowest_mixture_of_other_formulas": [{"formula": "Na6W7O21", "space_group": "R-3", "share_of_atoms": 0.756, "formation_energy_eV_per_atom": -2.313, "structure_is_from": "the Materials Project"}, {"formula": "Na2WO4", "space_group": "Fd-3m", "share_of_atoms": 0.233, "formation_energy_eV_per_atom": -2.339, "structure_is_from": "the Materials Project"}, {"formula": "W", "share_of_atoms": 0.011}], "energy_above_that_mixture_meV_per_atom": 4}, "measured": ["Measured: volume 11.41 Å³/atom (diffraction).", "Measured: volume 11.50 Å³/atom (diffraction)."], "notes_on_the_results": {"notes": ["In r²SCAN+U the crystal comes out antiferromagnetic instead.", "Through its 12 O, Na shares faces with 6 Na and 8 W, and corners with 12 Na. Through its 6 O, W shares faces with 8 Na, and corners with 6 W (W–O–W 180°).", "Another structure of this formula, one from OQMD in space group Cmcm, lies 3 meV per atom below the crystal, which counts as a tie, and has nearly the same volume.", "The relaxed crystal is itself among the listed phases, one from the Materials Project, and the Materials Project or the COD lists a sample in its space group.", "This is the lowest state found from five collinear starts. The list's distances and energies, per W, are from rougher runs with fewer k-points, on the structure relaxed from parallel spins. With the full k-points, and relaxed only where that promised a gain, none of them keeps its moments."]}, "run_times": {"relaxation_and_ground_state": ["r²SCAN single point, 13 runs: from 2 s (5 atoms, 432 k-points, light settings) to 15 s (5 atoms, 1,458 k-points, spin-polarised) on 4 vCPUs, summing to 80 s.", "r²SCAN relaxation (5 atoms, 686 k-points, 5 steps): 4 s on 4 vCPUs (Intel Xeon 6975P-C).", "r²SCAN single point with band energies (5 atoms, 686 k-points, bands at 140 k-points): 4 s on 4 vCPUs (Intel Xeon 6975P-C).", "r²SCAN single point with density of states (5 atoms, 500 k-points, 4,000-point k-mesh for the density of states): 4 s on 4 vCPUs (Intel Xeon 6975P-C).", "r²SCAN+SOC single point with density of states (5 atoms, 500 k-points, 4,000-point k-mesh for the density of states): 9 s on 4 vCPUs (AMD EPYC 9R45).", "Together these used 6.7 vCPU-minutes."]}}